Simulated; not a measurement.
{"formula": "Zn3GaAlSe6", "space_group": "R3", "property": "point defect", "of": {"defect": "Dy on Zn's site"}, "method": {"name": "r²SCAN supercell at one k-point, searched from several starting structures in PBEsol, corrected for its size, and set against HSE06's band edges, with the 4f electrons of Dy held in the core, as many as Dy³⁺ has", "program": "VASP 6.6.1, with our DFT code for the band edges and the permittivity, and pydefect 0.10.1 for the correction", "known_error": "This sort of defect wasn't checked systematically, but donors' levels deeper than 0.1 eV were 0.4 eV from measured ones on average, and anion vacancies' 0.6 eV; any level at which the 4f shell of Dy gains or loses an electron is missing, and so is any charge that needs one; formation energies were 0.5 eV off for Schottky and Frenkel pairs, nearly all in halides, and a like calculation of neutral oxygen vacancies was 0.8 eV off."}, "notes": ["Charges from +1 to −3 were calculated, in a supercell of 55 atoms whose images lie 10.2 Å apart. There, at one mean-value k-point, away from Γ, VASP relaxed 20 defect structures with PBEsol, and then, with r²SCAN, the best at each charge that the defect held. A relaxation stops, often at its first step in the second functional, once it is predicted to gain under 4 meV more in the first or 8 meV in the second, and that gain is counted. One that runs out of steps may have up to 50 meV left. The size correction (after Kumagai and Oba) uses a static permittivity of 9.0 to 9.7 by axis.", "The remaining notes are on the crystal's structure and ground state.", "The gap in r²SCAN is typically 20 to 30% too narrow, by our tests."], "caution": "Some of these results are doubtful; see the notes after them.", "values": {"host_band_gap_eV": 2.58, "stable_charges": null, "transition_levels": [{"charges": "+1/0", "above_valence_band_eV": null, "below_conduction_band_eV": null}, {"charges": "0/-1", "above_valence_band_eV": null, "below_conduction_band_eV": null}, {"charges": "-1/-3", "above_valence_band_eV": 2.55, "below_conduction_band_eV": 0.03}], "formation_energy_with_fermi_level_at_valence_band_top_eV": {"+1": 0.24, "0": null, "-1": 4.7, "-2": 7.44, "-3": 9.8}, "formation_energy_with_fermi_level_in_mid_gap_eV": null, "growth_for_these_energies": {"favours_the_defect": "most", "chemical_potentials_from_elements_at_0_K_eV": {"Dy": -4.1, "Zn": -0.77}, "in_equilibrium_with": ["the phases into which the crystal would decompose, in its place", "solid ZnSe from the Materials Project", "solid ZnGa₂Se₄ from the Materials Project", "solid Dy₂Se₃ (structure by analogy)", "solid GaSe from the Materials Project"]}, "unpaired_electrons_outside_4f_shells": {"+1": 0, "0": 1, "-1": 0, "-3": 0}}, "structure": {"cell": {"a": 6.867, "c": 19.354}, "sites": [["Zn", "9b", 0.0057, 0.3154, 0], ["Ga", "3a", 0, 0, 0.1647], ["Al", "3a", 0, 0, 0.5006], ["Se", "3a", 0, 0, 0.2907], ["Se", "3a", 0, 0, 0.6261], ["Se", "3a", 0, 0, 0.9478], ["Se", "9b", 0.0005, 0.3363, 0.127]], "relaxed_in": "r²SCAN", "starting_structure": "a calculated one, made by putting other elements into a structure from the Materials Project or the Crystallography Open Database and relaxing it with the learned potential PET-OMat"}, "ground_state": {"method": "r²SCAN", "program": "our DFT code", "energy_above_hull_meV_per_atom": 22, "magnetic_order": "none"}, "notes_on_the_results": {"notes": ["Aligned by the mean electrostatic potential, HSE06's valence-band top lies 0.32 eV below r²SCAN's, and its conduction-band bottom 0.18 eV above r²SCAN's, whose gap is 2.09 eV with the supercell's settings. Unless it is said below, a deep level stays put while those edges move, so its depth changes by that edge's shift.", "The level (−1/−3) takes more than one electron at once (negative U), and there the charge −2 lies 0.19 eV higher.", "At a charge of +1, it has 4 Se at 2.64 to 2.75 Å, where Zn had 4 Se at 2.37 to 2.52 Å. At a charge of −1, it has 5 Se at 2.66 to 2.91 Å, where Zn had 4 Se at 2.37 to 2.52 Å, and lies 0.5 Å off the site, and one Se atom has moved 1.3 Å towards the defect's site. At a charge of −3, it has 5 Se at 2.60 to 3.07 Å and 1 Ga at 2.90 Å, where Zn had 4 Se at 2.37 to 2.52 Å, and lies 0.8 Å off the site, and 2 Se atoms have moved 1.0 to 1.1 Å off their sites. At a charge of 0 the defect has the localised electron. 37% of its orbital is on one Ga, with 42% in all on three Se nearby. The Ga's 4 bonds to Se, of 2.40 to 2.45 Å, lengthen by between 0.14 and 0.23 Å. The Ga moves 0.22 Å relative to those neighbours.", "These energies put the crystal 22 meV per atom above its competing phases of other formulas, which is within the functional's error, so it is taken as level with them, which narrows the chemical potentials' range or fixes them.", "The following capture's numbers are only for information, and aren't settled, since the energy of one of its two charges isn't. At a charge of 0 the defect can capture a hole from the valence-band top, which frees 2.22 eV. The atoms then move, by 6.2 amu^½ Å in mass-weighted distance, and give 0.73 eV to phonons, so the emission peaks at 1.49 eV. Of that relaxation, 0.08 eV is the correction for the cell's size, mostly for the ions' polarisation beyond it. The motion and its forces are only those within the cell. By the forces that set off that motion, the phonons' mean energy is 21 meV, and so the Huang–Rhys factor is 35. That makes the band 0.29 eV wide at half its height in the cold, and 0.47 eV at 300 K. The two states' parabolas cross 0.75 eV up, which is the classical barrier to capture without light. Any error in HSE06's gap passes into these energies.", "At a charge of −3 at least one starting structure didn't settle, or rearranged the whole cell, and is left out. The 4f electrons of Dy are held in the core, so any band edge, level or trapping that they would bring is left out. That near the conduction-band bottom, and at so high a charge, (−1/−3) may not lie in the gap at all, given the error of the correction for the cell's size.", "At a charge of 0 the electron is loosely trapped. In our tests such ones came out up to 1.1 eV deeper than in HSE06, so that charge's energy and levels aren't settled. That charge may be the lowest in mid-gap, so the energy there isn't settled.", "These numbers aren't settled, and are only for information. The charges that came out stable are +1, 0, −1 and −3. With the Fermi level at the valence-band top, the formation energy came out at 2.46 eV at a charge of 0. A localised carrier's energy is from an orbital of the distorted cell without it, and moves with its band edge from r²SCAN to HSE06. Counted from the valence-band top, the runs put the level (+1/0) at 2.22 eV and the level (0/−1) at 2.24 eV. In mid-gap the formation energy came out at 1.53 eV.", "The level (−1/−3) lies inside r²SCAN's own conduction band, and would leave the gap if it moved with that edge to HSE06's. Only the nearest neighbours are listed, so longer bonds may be left out. HSE06 often makes so wide a gap too narrow, by a few tenths of an eV or, in the widest, by over 2 eV, so levels may lie further from one edge or both than is given, and one just inside the true gap may be missed. The edges' error also passes into the formation energies of charged states, and of those with a shallow or localised carrier."]}, "run_times": {"this_property": ["Our DFT code, r²SCAN single point (11 atoms, 50 k-points): 6 s on 4 vCPUs (AMD EPYC).", "Our DFT code, HSE06 single point with band energies (11 atoms, 50 k-points, bands at 2 k-points): 2.1 min on 16 vCPUs (Intel Xeon).", "Our DFT code, r²SCAN single point with band energies (11 atoms, 81 k-points, bands at 4 k-points): 8 s on 4 vCPUs (AMD EPYC).", "Our DFT code, r²SCAN DFPT Γ-point phonons, permittivity and Born charges with their ground state (11 atoms, 4×4×4 k-mesh, further k-points of its own for the field's response): 84 s on 16 vCPUs (AMD EPYC).", "pydefect, finite-size charge corrections, 28 runs: 2 to 3 s each on 4 vCPUs, summing to 57 s.", "Its runs, timed or not, include those on the perfect crystal, and any on an element, but not those behind its hull of competing phases."]}}